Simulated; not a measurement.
{"formula": "Fe6AlSi", "space_group": "P4/mmm", "property": "Bader charges", "method": {"name": "r²SCAN, with Bader's analysis of the density", "program": "our DFT code", "known_error": "In our tests on over 100 crystals, our DFT code's and VASP's mean charges of an element differed by 0.01 e in the median, and by about 0.3 e at most, in perchlorates, where our DFT code's match a calculation with all the electrons."}, "notes": ["Sites are numbered by element in the order of the structure's list, and are given only where an element's atoms differ by 0.05 e or more.", "A Bader charge is not an oxidation state: in a salt it's usually smaller, and in an alloy it also counts how the atoms share the space.", "Our own script averages the atoms' charges, and gives any maximum of the density on a bond between two like atoms of a non-metal or metalloid to those atoms.", "Electrons between the atoms, as in an electride, count as an atom's unless the density has a maximum there.", "The remaining notes are on the crystal's structure and ground state.", "r²SCAN puts the magnetic metals Cr, Fe and Co too low in energy beside many of their compounds, so one that has been made can seem unstable, most of all where that element is among its competing phases.", "r²SCAN can give a metal moments that are too large, or that the real one lacks, and can choose the wrong order."], "structure": {"cell": {"a": 3.609, "c": 7.251}, "sites": [["Fe", "1a", 0, 0, 0], ["Fe", "1b", 0, 0, 0.5], ["Fe", "4i", 0, 0.5, 0.2554], ["Al", "1c", 0.5, 0.5, 0], ["Si", "1d", 0.5, 0.5, 0.5]], "relaxed_in": "r²SCAN", "starting_structure": "a guess, made by putting other elements into another crystal's structure, and relaxing or resizing it with learned potentials"}, "values": {"mean_charges_e": {"Fe": -0.18, "Al": 1.42, "Si": -0.35}, "charges_of_unlike_sites_e": {"Fe1": -0.5, "Fe2": 0.09, "Fe3": -0.17}, "mean_basin_volumes_Å3": {"Fe": 12.2, "Al": 7.4, "Si": 13.6}}, "ground_state": {"method": "r²SCAN", "program": "our DFT code", "energy_above_hull_meV_per_atom": 9, "magnetic_order": "ferromagnetic"}, "run_times": {"this_property": ["Our DFT code, r²SCAN single point with Bader charges (8 atoms, 968 k-points, spin-polarised): 63 s on 4 vCPUs (AMD EPYC)."]}}